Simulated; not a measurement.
{"material": "amorphous SiO₂/largely crystalline HfO₂ with an oxide layer of Nb", "family": "dipole layers between amorphous silica and largely crystalline hafnia", "design": {"dopant": "Nb", "codopant": null, "share": 50}, "added_cations_1e14_per_cm2": {"Nb": 7.26}, "method": "Learned potentials made this structure. NEP89 quenched the two films, and PET-MAD relaxed them, and then, with every mass set to 25 u, melted the middle of the stack at 5000 K, held it at 3200 K for 4.5 ps, cooled it to 1400 K in 9 ps and then to 100 K, and relaxed it. r²SCAN at 500 eV (PAW, Γ point, dipole correction) then relaxed it for up to 12 steps, towards 0.12 eV/Å. Atoms tagged 0 stayed where the potentials put them, and those tagged 2 moved as one body. The undoped stacks' and crystalline oxides' values were calculated beforehand in the DFT code, with the same PAW files. A threshold shift is the vacuum step of a blank, which is the same stack with a layer of HfO₂, less this stack's.", "check_against_measurements": "This method missed its check: for six elements, differences between mean shifts were 0.32 V off, where 0.25 was allowed and predicting no change gives 0.44. That supports a large change's direction, and not its size. The other quantities are unchecked. No measured shift was compared for Nb.", "limits": "There is no silicon channel, gate metal or fixed charge, and the layer was put at the interface by hand. The potentials have no explicit long-range electrostatics. PET-MAD's energies favour large dipoles more than r²SCAN's do, so it probably exaggerates differences between layers. The slab's free faces can set its gap. The melt's height is fixed by an assumed volume for each oxide, which the added thickness mostly repeats.", "note": "This is one small glass. Its step scatters from glass to glass by 0.6 to 1.2 V, depending on the layer, so only the mean of many is a prediction. A state's shares are as the DFT code divides it among the atoms, and another division would give other shares.", "zero_of_the_shifts": "The blank only adds HfO₂ to HfO₂, which should shift nothing, yet its vacuum step lies 0.26 ± 0.05 V from that of the stack with no layer, for an unknown cause. So the zero of these shifts is unsure by about that much, and those from the blank were mostly more negative than the measured ones. This layer's mean shift is negative from the blank and positive from the stack with no layer, so the calculation doesn't show which way it moves a threshold.", "threshold_shift_of_all_cells_V": {"mean": -0.194, "standard_error": 0.054, "cells": 128, "mean_from_the_stack_with_no_layer": 0.071}, "r2SCAN": {"vacuum_step_hafnia_less_silica_eV": -1.428, "slab_gap_eV": 2.898, "highest_filled_state_shares": {"Si": 0.0, "O": 0.95, "Hf": 0.05, "Nb": 0.0}, "lowest_empty_state_shares": {"Si": 0.01, "O": 0.34, "Hf": 0.04, "Nb": 0.61}, "threshold_shift_V": -0.404, "largest_force_left_eV_per_angstrom": 0.065, "dopants": {"Nb": {"effective_coordination_number": 4.45, "oxygen_bond_angstrom": 1.913, "share_of_its_oxygens_on_Si": 0.44, "share_of_its_oxygens_on_Hf": 0.34}}, "Si_O_Si_bridges": 40, "oxygens_on_one_Si": 16, "O_O_bonds": 0}, "structure_from_the_learned_potentials": {"cell_angstrom": [10.5, 10.5, 30.0], "elements": "Si O O O O Si O Si O O O O O O O O Si O O O O Si Si O Si Si Si Si O O O O O O O O O Si O O O Si Si O O O Si O Si Si Si Si O O Si O O O O O O O Si Si O O Si Si O Si O O Hf O O O Hf O O Hf O Hf Hf Hf O O O Hf Hf Hf O O O O O O O O O O O Hf O Hf Hf O O O Hf Hf O Hf O Hf O O O O O Hf Hf O O O O O Hf O O O O Hf Hf O Hf O O O O O O O Hf Hf Nb O O O O O Nb O O Nb O O O O Nb O O O O O O Nb O O O Nb Nb Nb", "tags": "1111100110011010000000000111011101111111110010011001101101101011000000012121111111212112121212121221222211211111112122222122211122122111222212221111111111111111111111111111", "positions_angstrom": [[1.822, 9.297, 11.24], [5.983, 3.847, 14.398], [5.218, 4.967, 16.701], [2.286, 7.914, 10.54], [4.341, 0.269, 10.493], [8.188, 0.898, 6.89], [1.486, 5.811, 5.242], [6.317, 3.283, 12.862], [2.162, 6.0, 12.305], [5.612, 6.841, 7.238], [10.018, 4.666, 8.501], [9.34, 0.868, 11.68], [2.109, 3.743, 13.591], [2.063, 1.444, 7.862], [8.867, 9.134, 10.327], [3.98, 1.221, 5.913], [5.26, 0.381, 6.484], [0.76, 6.857, 7.557], [5.217, 0.581, 8.084], [10.128, 4.132, 5.994], [8.543, 2.496, 7.217], [6.962, 6.324, 8.037], [1.515, 7.2, 6.151], [6.756, 0.891, 6.078], [4.861, 9.972, 9.192], [2.531, 6.349, 10.784], [10.105, 2.134, 10.939], [0.089, 1.628, 15.351], [9.312, 0.175, 5.916], [6.455, 5.603, 9.432], [9.295, 3.558, 10.96], [3.984, 5.791, 10.357], [3.102, 7.544, 6.364], [1.662, 10.378, 10.028], [5.849, 1.76, 12.603], [0.383, 9.207, 11.991], [6.27, 9.367, 9.783], [1.305, 5.11, 13.325], [5.75, 4.288, 11.694], [10.36, 1.666, 9.389], [5.706, 9.336, 12.943], [3.99, 4.092, 17.329], [1.259, 4.335, 5.955], [4.125, 8.691, 8.499], [1.462, 5.578, 9.868], [7.865, 5.227, 7.171], [2.407, 1.551, 6.231], [3.728, 6.816, 17.619], [1.872, 2.248, 13.013], [0.943, 5.465, 8.378], [9.067, 4.085, 7.25], [7.75, 9.158, 9.177], [10.299, 4.772, 12.951], [0.387, 9.993, 7.781], [9.366, 9.725, 11.748], [7.137, 6.317, 17.16], [1.448, 0.438, 5.535], [0.774, 1.481, 13.935], [5.805, 6.962, 11.692], [7.754, 7.709, 8.469], [1.097, 2.337, 11.583], [8.077, 10.421, 8.236], [8.876, 4.555, 12.237], [5.538, 5.628, 10.785], [0.643, 8.482, 5.598], [5.111, 9.277, 6.159], [0.287, 9.986, 6.157], [4.492, 8.036, 7.042], [2.027, 2.975, 5.498], [0.948, 0.635, 8.782], [1.867, 4.512, 7.458], [0.635, 2.82, 16.272], [8.432, 9.726, 23.22], [8.893, 4.875, 18.833], [4.552, 9.719, 24.706], [9.156, 1.988, 18.225], [0.534, 2.616, 18.225], [8.946, 1.635, 15.289], [6.043, 7.867, 18.956], [2.266, 6.076, 19.262], [4.017, 6.97, 15.178], [4.676, 8.006, 20.637], [0.598, 0.964, 24.317], [2.081, 9.921, 19.666], [7.317, 0.977, 22.937], [8.613, 6.253, 21.089], [0.329, 0.252, 16.197], [5.849, 0.972, 24.331], [7.239, 6.238, 19.499], [3.19, 6.21, 23.226], [3.488, 9.85, 21.176], [1.743, 9.712, 24.744], [6.804, 0.939, 18.716], [4.552, 6.213, 24.708], [3.357, 5.981, 21.023], [1.744, 6.209, 24.745], [3.304, 1.55, 13.04], [6.997, 6.225, 24.758], [1.747, 2.71, 24.744], [1.008, 4.123, 19.464], [4.602, 4.469, 22.743], [0.6, 7.962, 24.322], [4.598, 0.967, 22.745], [0.599, 4.462, 24.32], [9.326, 6.22, 17.205], [3.234, 0.325, 15.93], [4.555, 2.721, 24.7], [5.285, 9.063, 16.758], [7.55, 2.849, 19.328], [10.047, 8.189, 20.608], [8.718, 7.649, 18.867], [4.833, 0.975, 20.661], [3.681, 4.505, 18.901], [9.982, 4.73, 20.656], [9.845, 0.976, 22.733], [6.328, 4.461, 19.235], [9.849, 7.97, 22.738], [4.602, 7.961, 22.748], [9.802, 9.725, 24.691], [5.849, 4.472, 24.333], [8.435, 6.225, 23.226], [2.939, 8.022, 19.537], [7.32, 7.973, 22.94], [6.998, 2.723, 24.753], [6.995, 9.723, 24.75], [0.478, 8.95, 18.67], [4.793, 4.322, 20.674], [5.821, 6.274, 20.921], [2.071, 0.962, 22.929], [9.803, 6.22, 24.699], [8.798, 3.063, 20.872], [8.433, 2.726, 23.222], [3.188, 9.713, 23.227], [0.66, 6.461, 20.458], [7.387, 9.466, 19.212], [1.823, 8.387, 16.17], [9.847, 4.474, 22.737], [2.076, 7.96, 22.936], [7.32, 4.478, 22.942], [2.072, 4.461, 22.931], [3.585, 2.655, 21.068], [9.805, 2.722, 24.693], [5.851, 7.969, 24.335], [3.188, 2.713, 23.222], [6.998, 7.654, 12.983], [7.196, 3.093, 17.061], [2.692, 4.626, 16.54], [5.918, 9.701, 20.653], [1.237, 6.015, 14.668], [7.927, 3.479, 12.999], [7.877, 1.09, 16.751], [4.005, 0.265, 18.853], [1.49, 1.128, 18.85], [5.317, 7.269, 16.614], [8.509, 9.504, 20.832], [2.963, 9.618, 12.334], [8.761, 4.963, 15.748], [8.142, 6.032, 12.32], [2.407, 6.516, 16.024], [4.329, 2.533, 17.268], [0.835, 9.554, 21.097], [8.416, 9.92, 17.371], [8.415, 8.978, 12.862], [0.873, 6.325, 17.589], [6.098, 2.548, 20.744], [4.575, 0.219, 12.367], [6.242, 0.846, 15.959], [9.544, 7.836, 16.043], [6.584, 7.092, 14.681], [4.535, 0.598, 16.991], [0.218, 9.019, 16.812], [6.948, 4.492, 15.894]]}, "structure_after_r2SCAN": {"cell_angstrom": [10.5, 10.5, 30.0], "elements": "Si O O O O Si O Si O O O O O O O O Si O O O O Si Si O Si Si Si Si O O O O O O O O O Si O O O Si Si O O O Si O Si Si Si Si O O Si O O O O O O O Si Si O O Si Si O Si O O Hf O O O Hf O O Hf O Hf Hf Hf O O O Hf Hf Hf O O O O O O O O O O O Hf O Hf Hf O O O Hf Hf O Hf O Hf O O O O O Hf Hf O O O O O Hf O O O O Hf Hf O Hf O O O O O O O Hf Hf Nb O O O O O Nb O O Nb O O O O Nb O O O O O O Nb O O O Nb Nb Nb", "tags": "1111100110011010000000000111011101111111110010011001101101101011000000012121111111212112121212121221222211211111112122222122211122122111222212221111111111111111111111111111", "positions_angstrom": [[1.798, 9.308, 11.247], [5.869, 3.885, 14.375], [5.052, 5.038, 16.675], [2.283, 7.937, 10.543], [4.323, 0.264, 10.493], [8.188, 0.898, 6.89], [1.486, 5.811, 5.242], [6.258, 3.319, 12.857], [2.139, 6.026, 12.299], [5.612, 6.841, 7.238], [10.018, 4.666, 8.501], [9.324, 0.868, 11.673], [2.065, 3.794, 13.609], [2.063, 1.444, 7.862], [8.858, 9.128, 10.326], [3.98, 1.221, 5.913], [5.26, 0.381, 6.484], [0.76, 6.857, 7.557], [5.217, 0.581, 8.084], [10.128, 4.132, 5.994], [8.543, 2.496, 7.217], [6.962, 6.324, 8.037], [1.515, 7.2, 6.151], [6.756, 0.891, 6.078], [4.861, 9.972, 9.192], [2.515, 6.37, 10.778], [10.075, 2.144, 10.932], [-0.027, 1.731, 15.355], [9.312, 0.175, 5.916], [6.447, 5.606, 9.426], [9.234, 3.551, 10.964], [3.963, 5.813, 10.342], [3.102, 7.544, 6.364], [1.646, 10.391, 10.039], [5.795, 1.797, 12.594], [0.358, 9.2, 11.992], [6.269, 9.372, 9.778], [1.261, 5.153, 13.314], [5.717, 4.317, 11.676], [10.355, 1.671, 9.386], [5.663, 9.368, 12.929], [3.817, 4.199, 17.332], [1.259, 4.335, 5.955], [4.125, 8.691, 8.499], [1.45, 5.593, 9.868], [7.865, 5.227, 7.171], [2.407, 1.551, 6.231], [3.587, 6.937, 17.616], [1.814, 2.299, 13.025], [0.943, 5.465, 8.378], [9.067, 4.085, 7.25], [7.747, 9.159, 9.172], [10.26, 4.797, 12.932], [0.387, 9.993, 7.781], [9.344, 9.727, 11.745], [6.952, 6.405, 17.171], [1.448, 0.438, 5.535], [0.687, 1.576, 13.954], [5.783, 6.997, 11.652], [7.754, 7.709, 8.469], [1.054, 2.378, 11.588], [8.077, 10.421, 8.236], [8.832, 4.576, 12.228], [5.517, 5.653, 10.764], [0.643, 8.482, 5.598], [5.111, 9.277, 6.159], [0.287, 9.986, 6.157], [4.492, 8.036, 7.042], [2.027, 2.975, 5.498], [0.948, 0.635, 8.782], [1.867, 4.512, 7.458], [0.517, 2.91, 16.294], [8.228, 9.827, 23.235], [8.71, 4.981, 18.867], [4.348, 9.82, 24.721], [8.992, 2.123, 18.224], [0.374, 2.716, 18.241], [8.827, 1.756, 15.303], [5.858, 7.966, 18.991], [2.066, 6.158, 19.276], [3.879, 7.102, 15.176], [4.492, 8.114, 20.646], [0.394, 1.066, 24.332], [1.886, 9.998, 19.68], [7.113, 1.078, 22.952], [8.423, 6.352, 21.108], [0.193, 0.345, 16.187], [5.645, 1.073, 24.345], [7.044, 6.336, 19.527], [2.986, 6.312, 23.241], [3.292, 9.947, 21.185], [1.539, 9.814, 24.759], [6.655, 1.043, 18.698], [4.348, 6.315, 24.723], [3.158, 6.071, 21.031], [1.54, 6.311, 24.76], [3.234, 1.579, 13.034], [6.793, 6.327, 24.773], [1.543, 2.812, 24.759], [0.834, 4.215, 19.496], [4.398, 4.571, 22.758], [0.396, 8.064, 24.336], [4.394, 1.068, 22.76], [0.395, 4.564, 24.335], [9.159, 6.309, 17.231], [3.095, 0.378, 15.959], [4.351, 2.823, 24.714], [5.194, 9.165, 16.782], [7.37, 2.954, 19.336], [9.852, 8.284, 20.623], [8.522, 7.75, 18.886], [4.628, 1.08, 20.683], [3.52, 4.617, 18.903], [9.792, 4.828, 20.676], [9.641, 1.078, 22.748], [6.142, 4.563, 19.254], [9.645, 8.072, 22.752], [4.398, 8.063, 22.763], [9.598, 9.827, 24.706], [5.645, 4.574, 24.347], [8.231, 6.327, 23.241], [2.76, 8.106, 19.542], [7.116, 8.075, 22.955], [6.794, 2.825, 24.767], [6.791, 9.825, 24.764], [0.293, 9.034, 18.684], [4.604, 4.419, 20.688], [5.633, 6.377, 20.951], [1.867, 1.064, 22.944], [9.599, 6.322, 24.714], [8.595, 3.167, 20.891], [8.229, 2.828, 23.236], [2.984, 9.814, 23.242], [0.463, 6.559, 20.467], [7.204, 9.569, 19.214], [1.619, 8.476, 16.201], [9.643, 4.575, 22.752], [1.872, 8.062, 22.951], [7.116, 4.58, 22.957], [1.868, 4.563, 22.946], [3.387, 2.763, 21.08], [9.601, 2.823, 24.708], [5.647, 8.071, 24.35], [2.984, 2.815, 23.237], [6.96, 7.669, 12.962], [7.024, 3.204, 17.059], [2.512, 4.756, 16.568], [5.73, 9.817, 20.66], [1.159, 6.096, 14.635], [7.865, 3.534, 13.015], [7.743, 1.211, 16.756], [3.832, 0.364, 18.86], [1.285, 1.214, 18.883], [5.163, 7.376, 16.62], [8.316, 9.606, 20.83], [2.921, 9.646, 12.351], [8.607, 5.056, 15.781], [8.109, 6.057, 12.291], [2.257, 6.642, 16.028], [4.119, 2.633, 17.278], [0.648, 9.639, 21.114], [8.308, 10.043, 17.391], [8.376, 9.0, 12.856], [0.702, 6.419, 17.594], [5.901, 2.636, 20.735], [4.525, 0.245, 12.37], [6.097, 0.95, 15.983], [9.346, 7.93, 16.072], [6.493, 7.092, 14.635], [4.386, 0.712, 17.009], [0.008, 9.129, 16.832], [6.785, 4.597, 15.873]]}, "run_times": ["melt and quench of 2 cells with the learned potential PET-MAD, 64 runs (172 atoms): 2,460 to 5,323 s each on 4 vCPUs (AMD EPYC, Intel Xeon).", "r²SCAN relaxation, 128 runs (172 atoms): 103 to 619 s each on 16 vCPUs (AMD EPYC, Intel Xeon).", "HSE06 single point, 4 runs (172 atoms): 422 to 573 s each on 16 vCPUs (AMD EPYC)."]}